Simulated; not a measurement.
{"formula": "NbS2", "space_group": "P1", "property": "relaxed structure and formation energy", "method": {"name": "r²SCAN+rVV10", "program": "dft", "known_error": "On layered crystals in our tests, it missed measured formation enthalpies by 0.08 eV per atom and volumes by 1.9% on average. Its competing phases and elements may have used any of our builds. Put on one zero, their energies agreed within 0.13 meV per atom in nine of ten, but about one magnetic run in fifty ended in another state."}, "notes": ["A learned potential took the relaxation's first steps, and DFT finished it. No distortion of lower symmetry was looked for, except any that an order of spins or orbitals brings, so the crystal may be unstable against one.", "The hull is built from a list of measured and predicted phases of these elements, in the same method. Most of those were relaxed by a learned potential and then loosely by DFT, which in a few left the potential's cell as it was.", "In our tests the cohesive energies of 22 transition metals missed by 0.4 eV per atom on average, and a compound carries its elements' errors in proportion.", "The states at the Fermi level are averaged over about 0.1 eV.", "A label such as Nb1 counts that element's sites, in the structure's order.", "The formation energy is relative to bcc Nb and orthorhombic S₈.", "r²SCAN+rVV10 can give a metal moments that are too large, or that the real one lacks, and can choose the wrong order."], "caution": "Some of these results are doubtful; see the notes after them.", "structure": {"cell": {"a": 3.362, "b": 3.36, "c": 18.369, "alpha": 84.68, "beta": 89.92, "gamma": 60.01}, "sites": [["Nb", "1a", 0, 0, 0], ["Nb", "1a", 0.2126, 0.5554, 0.6661], ["Nb", "1a", 0.446, 0.1077, 0.332], ["S", "1a", 0.519, -0.0554, 0.5823], ["S", "1a", 0.306, 0.3895, 0.9159], ["S", "1a", 0.9067, 0.1658, 0.7502], ["S", "1a", 1.0831, 0.8322, 0.2472], ["S", "1a", 1.1386, 0.7183, 0.417], ["S", "1a", 0.6937, 0.6108, 0.0839]], "relaxed_in": "r²SCAN+rVV10", "before_relaxation": {"source": "a calculated one from the Materials Project", "space_group": "P1", "cell": {"a": 3.369, "b": 3.371, "c": 25.35, "alpha": 87.87, "beta": 89.66, "gamma": 60.12}, "sites": [["Nb", "1a", 0, 0, 0], ["Nb", "1a", 0.0431, 0.6187, 0.6665], ["Nb", "1a", 0.3751, 0.4238, 0.3332], ["S", "1a", 0.3475, 0.0166, 0.605], ["S", "1a", 0.3664, 0.3286, 0.9385], ["S", "1a", 0.6944, 0.3087, 0.7281], ["S", "1a", 0.6974, 0.7756, 0.2721], ["S", "1a", 0.7143, 0.7403, 0.3943], ["S", "1a", 0.7196, 0.6139, 0.0617]]}}, "values": {"formation_energy_eV_per_atom": -1.193, "energy_above_hull_meV_per_atom": 32, "cohesive_energy_eV_per_atom": 5.5, "band_gap_eV": 0.0, "states_at_fermi_level_per_eV_per_atom": 0.49, "unenhanced_sommerfeld_coefficient_mJ_per_K2_per_mol_of_atoms": 1.17, "density_g_per_cm3": 4.38, "volume_Å3_per_atom": 19.85, "magnetic_order": "antiferromagnetic", "kind_of_order_is_decided_in_this_method": true, "net_moment_μB_per_formula_unit": 0.0, "dimensions_of_bonding": 2, "is_polar": true, "nearest_neighbours_Å": {"Nb–S": 2.47}, "neighbours": {"Nb1 and Nb2": "6 S at 2.47 to 2.48 Å [NbS₆ octahedron, angles 86 to 94°]", "Nb3": "6 S (2 at 2.48 and 4 at 2.49 Å) and 6 Nb at 3.36 Å [NbS₆ trigonal prism]", "S1, S2, S3, S4, S5 and S6": "3 Nb at 2.47 to 2.49 Å"}, "lowest_mixture_of_other_formulas": [{"formula": "Nb25S48", "space_group": "Cm", "share_of_atoms": 0.901, "formation_energy_eV_per_atom": -1.252, "structure_is_from": "the Materials Project"}, {"formula": "NbS3", "space_group": "P2_1/m", "share_of_atoms": 0.099, "formation_energy_eV_per_atom": -0.973, "structure_is_from": "the Materials Project"}], "energy_above_that_mixture_meV_per_atom": 31}, "measured": ["Measured on NbS2 (phase not stated): Sommerfeld coefficient 3.57 mJ/(K²·mol of atoms).", "Measured on NbS2 (2H, P63/mmc): Sommerfeld coefficient 6 mJ/(K²·mol of atoms) (approximate value).", "Measured on NbS2 (phase not stated): band gap 0 eV (a metal, no gap).", "Measured on NbS2 (2H, P63/mmc): band gap 0 eV (a metal, no gap).", "Measured on NbS2 (P63/mmc): band gap 0 eV (a metal, no gap).", "Measured on NbS2 (phase not stated): cohesive energy 5.68 eV per atom.", "Measured on NbS2 (rhombohedral, R3m): density 4.4 g/cm³ (298 K).", "Measured on NbS2 (phase not stated): density 4.4 g/cm³.", "Measured on NbS2 (phase not stated): formation enthalpy -356 kJ/mol, or -1.23 eV/atom (298.15 K).", "Measured on NbS2 (phase not stated): formation enthalpy -356 kJ/mol (298.15 K)."], "notes_on_the_results": {"notes": ["The crystal's relaxation moved far from the starting structure.", "The crystal's structure is within 0.1 Å of space group R3m.", "Through its 6 S, each Nb shares edges with 6 Nb.", "The strongest bonds, judged by their lengths, form layers, and the shortest contact between those is S–S at 3.55 Å.", "The crystal lies 32 meV per atom above another structure of this formula, one from the Materials Project in space group P6_3/mmc. That structure has a formation energy of −1.225 eV per atom and 19.4 Å³ per atom, and is listed with 6 atoms in its primitive cell. On its own mesh of k-points, that structure's gap is zero in r²SCAN+rVV10 (a full calculation may find another magnetic order, and a gap that differs by about 1 eV). The Materials Project or the COD lists a sample in that space group."]}, "run_times": {"relaxation_and_ground_state": ["The learned potential PET-MAD, first guess at the structure, which DFT may not use (9 atoms): 10 s on 4 vCPUs (AMD EPYC).", "r²SCAN+rVV10 single point, 18 runs: from 10 s (9 atoms, 49 k-points, spin-polarised) to 93 s (18 atoms, 108 k-points, spin-polarised, light settings) on 16 vCPUs (AMD EPYC), summing to 15 min.", "r²SCAN+rVV10 relaxation, 11 runs: from 25 s (9 atoms, 220 k-points, 7 steps) to 5.7 min (36 atoms, 150 k-points, spin-polarised, 4 steps) on 16 vCPUs (AMD EPYC), summing to 19 min.", "r²SCAN+rVV10 single point, 2 runs (36 atoms, 72 k-points, spin-polarised, light settings): 64 s to 2.0 min each on 16 vCPUs (AMD EPYC).", "r²SCAN+rVV10 single point with band energies (36 atoms, 150 k-points, bands at 199 k-points, spin-polarised): 7.0 min on 16 vCPUs (AMD EPYC).", "Together these used 12 vCPU-hours."]}}